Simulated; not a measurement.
{"formula": "Rb3Na3MgBr8", "space_group": "R-3m", "property": "effective masses", "method": {"name": "r²SCAN+rVV10 without spin–orbit coupling or phonons, as the bare bands' conductivity masses, averaged over each edge's carriers at 300 K", "program": "The DFT code and BoltzTraP2 26.3.1", "known_error": "We have no test on bands as narrow as its holes', whose masses depend strongly on the functional, and whose real carriers often hop as small polarons, while in our tests the electrons' masses of 12 semiconductors were 8% off HSE06's."}, "notes": ["A carrier's mass is the harmonic mean over directions.", "The distance to the next band is the least at one k-point, among the states within 0.1 eV of the edge.", "Spin–orbit coupling splits a degenerate valence top, and can make the holes' density-of-states mass lighter.", "The remaining notes are on the crystal's structure and ground state.", "The gap of a halide in r²SCAN+rVV10 is typically 25 to 35% too narrow, by our tests."], "structure": {"cell": {"a": 8.559, "c": 23.374}, "sites": [["Rb", "9d", 0.5, 0, 0.5], ["Na", "9e", 0.5, 0, 0], ["Mg", "3a", 0, 0, 0], ["Br", "6c", 0, 0, 0.2637], ["Br", "18h", 0.1529, 0.8471, 0.0648]], "relaxed_in": "r²SCAN+rVV10", "starting_structure": "a calculated one from the Alexandria database"}, "values": {"electron_mass_mₑ": 0.39, "electron_masses_by_direction_mₑ": {"in the ab plane": 0.4, "along c": 0.38}, "electron_density_of_states_mass_mₑ": 0.39, "effective_density_of_conduction_states_at_300_K_per_cm3": 6e+18, "conduction_bottom_at": "Γ", "distance_to_the_next_conduction_band_eV": 1.17, "hole_mass_mₑ": 4.5, "hole_masses_by_direction_mₑ": {"in the ab plane": 3.6, "along c": 7.9}, "hole_density_of_states_mass_mₑ": 7.6, "effective_density_of_valence_states_at_300_K_per_cm3": 5.2e+20, "valence_top_at": "Γ", "distance_to_the_next_valence_band_eV": 0.0}, "ground_state": {"method": "r²SCAN+rVV10", "program": "dft", "energy_above_hull_meV_per_atom": 42, "magnetic_order": "none"}, "notes_on_the_results": {"notes": ["Two bands meet at the valence top, to within 5 meV."]}, "run_times": {"this_property": ["r²SCAN+rVV10 single point with band energies, 5 runs (15 atoms, 25 k-points): from 9 s (bands at 19 k-points) to 27 s (bands at 320 k-points) on 16 vCPUs (Intel Xeon), summing to 1.7 min.", "r²SCAN+rVV10 single point with band energies, 2 runs (15 atoms, 25 k-points): 11 s (bands at 3 k-points) and 15 s (bands at 1 k-point) on 4 vCPUs (Intel Xeon).", "BoltzTraP2, band interpolation and Boltzmann transport (15 atoms, 11 bands, 206 irreducible k-points): 7 s on 4 vCPUs (AMD EPYC).", "Together these used 29 vCPU-minutes."]}}